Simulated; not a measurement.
{"formula": "Ba2Pd3Zn", "space_group": "Pmm2", "property": "orbital make-up of the electronic states", "method": {"name": "r²SCAN, with Löwdin's projections of the states", "program": "our DFT code", "known_error": "In our tests on 61 crystals, our DFT code and VASP agreed within 0.05 eV on a centre and 1 point on a share nine times in ten, but another choice of orbitals often changes a share by 10 to 60% of itself, and typically moves a centre by 0.1 eV, or by 0.3 for an early metal's d and 0.7 for a metal's p."}, "notes": ["Our DFT code projects the states on free atoms' orbitals, made orthogonal by Löwdin's method, and our own script averages over energy, so counts and shares are approximate.", "A shell's centre is the mean energy of the middle 80% of its filled states, over all its element's atoms, and its marks are the means around their 10% and 90% points. Its count includes its share of the bonds, so a formally empty shell has one too.", "In our tests against measurement (in arXiv:1505.05245 and arXiv:2007.11150), r²SCAN put the d states of Zn and Cd 1.6 to 3.2 eV too high.", "Energies are from the Fermi level, and states are counted down to −12 eV, or −17 for Ba 5p and Zn 3d. A shell may have gaps between its marks, so its centre is a mean and needn't be a level. Weight in a distant band can pull a mark far out, and the centre too.", "Densities of states are of both spins, and are converged to about 5%, except beside narrow peaks and in dips. Those at the Fermi level are averaged over about 0.1 eV, so beside a steep edge they take in its tail.", "The rest of the states lies in shells that aren't named, such as most elements' outer s, or in no orbital, as between the atoms. Most metals' empty p shells aren't projected on, so their neighbours' counts and shares take in part of that weight.", "The empty d shell of Ba is projected on for the shares, and not for the counts.", "The d shell of Ba is wide enough to take in part of the neighbours' states, so its weight at the Fermi level can be too high.", "These states are calculated without spin–orbit coupling, which would split Ba 5p."], "values": {"filled_shells": {"Ba 5p": {"electrons_per_atom": 6.0, "centre_eV": -13.57, "lower_mark_eV": -13.8, "upper_mark_eV": -13.3}, "Pd 4d": {"electrons_per_atom": 9.6, "centre_eV": -2.53, "lower_mark_eV": -3.5, "upper_mark_eV": -1.4}, "Zn 3d": {"electrons_per_atom": 10.0, "centre_eV": -7.29, "lower_mark_eV": -7.3, "upper_mark_eV": -7.2}}, "states_at_the_fermi_level_per_eV_per_atom": 0.4, "mean_states_per_eV_per_atom_in_ranges_from_the_fermi_level": {"−1.5 to 0 eV": 0.56, "−0.3 to 0 eV": 0.4, "0 to 0.3 eV": 0.46, "0 to 1.5 eV": 0.49}, "shares_at_the_fermi_level_percent": {"Ba 5d": 34, "Pd 4d": 28, "the rest": 38}, "states_at_the_fermi_level_per_eV_per_atom_of_its_element": {"Ba 5d": 0.41, "Pd 4d": 0.22, "Zn 3d": 0.008}}, "structure": {"cell": {"a": 4.5, "b": 4.457, "c": 7.845}, "sites": [["Ba", "1a", 0, 0, 0], ["Ba", "1b", 0, 0.5, 0.4689], ["Pd", "1c", 0.5, 0, 0.3231], ["Pd", "1c", 0.5, 0, 0.6648], ["Pd", "1d", 0.5, 0.5, 0.1329], ["Zn", "1d", 0.5, 0.5, 0.815]], "relaxed_in": "r²SCAN", "starting_structure": "a calculated one from the Alexandria database"}, "ground_state": {"method": "r²SCAN", "program": "our DFT code", "energy_above_hull_meV_per_atom": 80, "magnetic_order": "none"}, "notes_on_the_results": {"notes": ["Within 1.5 eV of the Fermi level the density of states, per eV and atom and averaged over about 0.1 eV, is highest (2.21) at the lower end of that range. Within 1.5 eV of the Fermi level it is lowest (0.22) at −0.85 eV."]}, "run_times": {"this_property": ["Our DFT code, r²SCAN single point with density of states, 2 runs (6 atoms, 320 k-points, 2,025-point k-mesh for the density of states): 31 to 40 s each on 16 vCPUs (AMD EPYC).", "Of these, the runs added for the analysis of the shells (methods run: r²SCAN) used 8.3 vCPU-minutes.", "Of these, the runs added for the analysis of the Fermi level (methods run: r²SCAN) used 11 vCPU-minutes.", "A calculation may also rest on runs that weren't added for it."]}}